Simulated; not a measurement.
{"formula": "K3YV2O8", "space_group": "P-3m1", "property": "dielectric response", "method": {"name": "r²SCAN perturbation theory, at 0 K", "program": "dft"}, "notes": ["The indices and the reflectance, at normal incidence, hold well below the gap and above the vibrations, and the polarisability is by Clausius and Mossotti's relation. A single permittivity is a mean over directions, and the single index and the reflectance follow from the mean electronic permittivity. The principal indices are listed lowest first, and the birefringence is their spread.", "Tensors have x along a and y in the plane of a and b, and a Born tensor is that of the atom at its site's listed position, with a row for each direction of the field. An element's sites are numbered in the structure's order.", "The listed frequencies are harmonic, at Γ and transverse, with each degenerate set given once. Stability away from Γ wasn't calculated.", "The remaining notes are on the crystal's structure and ground state.", "A real form can lie above another if it is made at high pressure or temperature. DFT can also misrank two forms, as r²SCAN puts rutile above anatase, and hcp Co above bcc.", "In a chromate or an alkali metal's vanadate, the gap in r²SCAN can be too wide, as four were by 15 to 23% in our tests."], "caution": "Some of these results are doubtful; see the notes after them.", "values": {"static_permittivity": null, "electronic_permittivity": 3.15, "ionic_permittivity": null, "refractive_index": 1.77, "principal_refractive_indices": [1.769, 1.778, 1.778], "birefringence": 0.009, "reflectance_below_the_gap": 0.078, "electronic_polarisability_Å3_per_formula_unit": 22.7, "static_permittivity_tensor": null, "electronic_permittivity_tensor": [[3.16, 0, 0], [0, 3.16, 0], [0, 0, 3.13]], "born_charges_e": [{"site": "K1", "mean": 1.23, "tensor": [[1.25, 0, 0], [0, 1.25, 0], [0, 0, 1.19]]}, {"site": "K2", "mean": 1.18, "tensor": [[1.11, 0, 0], [0, 1.11, 0], [0, 0, 1.32]]}, {"site": "Y", "mean": 4.86, "tensor": [[5.11, 0, 0], [0, 5.11, 0], [0, 0, 4.37]]}, {"site": "V", "mean": 3.58, "tensor": [[3.57, 0, 0], [0, 3.57, 0], [0, 0, 3.6]]}, {"site": "O1", "mean": -1.53, "tensor": [[-0.7, 0, 0], [0, -0.7, 0], [0, 0, -3.17]]}, {"site": "O2", "mean": -2.1, "tensor": [[-3.03, 1.11, -1.14], [1.11, -1.74, 0.66], [-0.94, 0.54, -1.51]]}], "infrared_active_frequencies_cm-1": [27, 100, 119, 129, 158, 209, 257, 310, 370, 379, 760, 839, 952], "permittivity_that_each_adds": null, "other_optical_frequencies_cm-1": [32, 76, 120, 123, 129, 161, 214, 334, 377, 386, 763, 905, 965], "highest_polar_longitudinal_frequency_cm-1": 1011}, "structure": {"cell": {"a": 5.919, "c": 7.523}, "sites": [["K", "1a", 0, 0, 0], ["K", "2d", "1/3", "2/3", 0.3178], ["Y", "1b", 0, 0, 0.5], ["V", "2d", "1/3", "2/3", 0.7608], ["O", "2d", "1/3", "2/3", 0.9794], ["O", "6i", 0.1751, 0.8249, 0.679]], "relaxed_in": "r²SCAN", "starting_structure": "a measured one from the Crystallography Open Database"}, "ground_state": {"method": "r²SCAN", "program": "dft", "energy_above_hull_meV_per_atom": 6, "magnetic_order": "none"}, "notes_on_the_results": {"notes": ["The static permittivity is too unsure to count as a result. It rests on a polar vibration so soft, at 27 cm⁻¹, that a small error in the forces would change it by more than a fifth. As calculated, the static permittivity would be 20.8 in the plane of a and b and 7.53 along c, with a mean of 16.4. The polar vibrations' mean frequency, weighted by what each adds and taken over inverse squares, is only roughly 36 cm⁻¹.", "The lowest optical vibration's kinetic energy is 72% K and 24% O, and the highest one's 70% O and 30% V.", "The structure's symmetry forbids piezoelectricity.", "The remaining notes are on the crystal's structure and ground state.", "The crystal lies 6 meV per atom above another structure of this formula, one built by analogy with a form of K₃NdV₂O₈, in space group P2_1/m."], "on_the_method": {"known_error": "In our tests against measurements, in r²SCAN, electronic permittivities under 5, in transition metals' compounds, were typically 10% off (4 crystals)."}}, "run_times": {"this_property": ["r²SCAN DFPT Γ-point phonons, permittivity and Born charges with their ground state (14 atoms, 48 k-points, further k-points of its own for the field's response): 22 s on 16 vCPUs (AMD EPYC)."]}}